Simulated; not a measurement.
{"material": "ScH₂ on diamond(111)", "family": "contacts to diamond", "design": {"semiconductor": "diamond", "face": "(111)", "contact": "ScH2", "termination": null}, "name": "ScH₂ on diamond(111)", "semiconductor": "diamond", "semiconductor_face": "(111)", "contact": "ScH2", "contact_structure": "relaxed from COD 9009038", "contact_space_group": "Fm-3m", "spin": "none, so any magnetic order is left out", "terminating_element": null, "segregated_element": null, "method": "Periodic cells of alternating semiconductor and contact, each with two interfaces and its own orientation of the contact, which takes the strain. The learned potential PET-MAD chose each cell's endings and arrangement. Our DFT code then relaxed all but the semiconductor's middle in r²SCAN (PAW, 480 eV). A barrier joins r²SCAN's Fermi level to the bulk's HSE06 band edges through the electrostatic potential in that middle, with spin–orbit coupling in the valence edge. It and the interface energy are means of the cell's two interfaces. The interface energy is against the bulk semiconductor and the strained contact, whose strain energy is the learned potential's, at the chemical potentials given, and against the pure element for any added atoms. A relaxation has settled once its forces are under 0.12 eV/Å and the next step promises under 0.03 eV, or once they are under 0.35 eV/Å and two steps have gained under 0.03 eV.", "check_against_measurements": {"summary": "This method failed its comparison with measurements on such contacts. Against published hole barriers of 38 contacts on bare or terminated diamond, it was 0.62 eV off (root mean square), and 0.31 eV too high on average. The difference between two contacts or terminations was 0.66 eV off, which ties with the 0.67 eV of predicting none. Compounds and interface energies are unchecked. That comparison came before terminated faces were made to keep their order, and a rerun of most of those cases was no better. The calculated gap is 5.30 eV, against a measured 5.47 (as quoted by Baumann and Nemanich, Journal of Applied Physics 83, 2072, 1998). So these values are this method's, and aren't known to be a real contact's.", "properties": {}}, "notes": ["every interface is clean and at 0 K; the search lets the outer 3 to 4 Å of each crystal mix, which for a reactive metal can take up most or all of the contact, as that may be only 11 Å thick", "the search is short and can miss the lowest arrangement, and the barriers have no image lowering or band bending", "the k-mesh is shifted to leave out the zone's centre, so states at a band's very edge aren't sampled; a negative barrier means that the Fermi level lies in the band, and its size is rough", "VASP supplied the band edges' small steps from the k-mesh to the true extrema, and the spin–orbit shift"], "electron_barrier_eV": 4.24, "hole_barrier_eV": 1.06, "hse06_band_gap_eV": 5.3, "interface_energy_J_per_m2": 2.5, "values_are": "means over the cells", "cells_without_a_result": 0, "barrier_standard_error_eV": 0.1, "barrier_standard_error_is": "from the 0.14 eV by which such a contact's cells usually scatter", "chemical_potentials_against_the_elements_eV": {"C": 0.0, "Sc": -1.14, "H": -0.57}, "cells": [{"contact_face": "(111)", "contact_strains_percent": [-1.1, -1.1], "area_angstrom2": 38.4, "formula": "C126H32Sc20", "electron_barrier_eV": 4.19, "hole_barrier_eV": 1.11, "interface_energy_J_per_m2": 2.5, "k_mesh": [6, 6, 1], "largest_force_eV_per_angstrom": 0.321, "relaxation_settled": true, "thickest_mixed_layer_angstrom": 0.0, "contact_atoms": 52, "contact_atoms_over_3.6_angstrom_from_the_semiconductors": 36, "structure_from_the_learned_potential": {"lattice_angstrom": [[-1.259, 6.541, 0.0], [-5.035, -4.361, 0.0], [-1.898, 1.082, 31.685]], "species": ["Sc", "Sc", "Sc", "Sc", "H", "H", "H", "H", "H", "H", "H", "H", "Sc", "Sc", "Sc", "Sc", "C", "C", "C", "C", "C", "C", "C", "C", "C", "C", "C", "C", "C", "C", "C", "C", "C", "C", "C", "C", "C", "C", "C", "C", "C", "C", "C", "C", "C", "C", "C", "C", "C", "C", "C", "C", "C", "C", "C", "C", "C", "C", "C", "C", "C", "C", "C", "C", "C", "C", "C", "C", "C", "C", "C", "C", "C", "C", "C", "C", "C", "C", "C", "C", "C", "C", "C", "C", "C", "C", "C", "C", "C", "C", "C", "C", "C", "C", "C", "C", "C", "C", "C", "C", "C", "C", "C", "C", "C", "C", "C", "C", "C", "C", "C", "C", "C", "C", "C", "C", "C", "C", "C", "C", "C", "C", "C", "C", "C", "C", "C", "C", "C", "C", "C", "C", "C", "C", "C", "C", "C", "C", "C", "C", "C", "C", "Sc", "Sc", "Sc", "Sc", "H", "H", "H", "H", "H", "H", "H", "H", "Sc", "Sc", "Sc", "Sc", "H", "H", "H", "H", "H", "H", "H", "H", "Sc", "Sc", "Sc", "Sc", "H", "H", "H", "H", "H", "H", "H", "H"], "cartesian_positions_angstrom": [[-5.026, 1.454, -13.078], [-4.393, -1.844, -13.071], [-2.487, 3.651, -13.073], [-1.904, 0.374, -13.07], [-4.361, 3.247, -12.414], [-1.876, 5.49, -12.415], [-3.803, -0.02, -12.416], [-1.248, 2.179, -12.362], [-4.388, -2.038, -11.023], [-2.073, 0.464, -11.023], [-2.324, 3.752, -11.025], [-5.027, 1.452, -11.002], [-4.14, 3.26, -10.367], [-3.905, -0.216, -10.369], [-1.998, 5.68, -10.367], [-1.249, 2.183, -10.259], [-2.509, -1.451, -8.546], [-5.03, -1.43, -8.482], [-2.526, 2.899, -8.485], [-1.241, 0.715, -8.482], [-1.228, 5.076, -8.44], [-3.774, 0.757, -8.44], [-5.056, 2.903, -8.437], [-3.769, 3.633, -8.005], [-3.768, -0.72, -8.006], [-1.245, -0.734, -7.996], [-1.26, 3.64, -7.978], [-2.515, 1.451, -7.978], [-5.031, -2.902, -7.978], [-5.03, 1.459, -7.966], [-3.78, 3.637, -6.423], [-3.769, -0.734, -6.424], [-1.265, -0.737, -6.415], [-1.264, 3.632, -6.408], [-2.508, 1.451, -6.407], [-5.055, -2.911, -6.41], [-5.038, 1.452, -6.402], [-2.515, -0.004, -5.911], [-0.008, -0.004, -5.903], [-3.791, -2.192, -5.909], [-2.518, 4.354, -5.908], [-3.775, 2.178, -5.91], [-5.033, -0.006, -5.909], [-1.263, 2.186, -5.896], [-3.781, 2.183, -4.366], [-0.005, 0.002, -4.359], [-5.033, -0.011, -4.363], [-2.522, -0.008, -4.366], [-3.785, -2.182, -4.359], [-2.515, 4.357, -4.366], [-1.26, 2.176, -4.355], [-5.042, -1.459, -3.84], [-1.258, 5.086, -3.853], [-3.777, 0.727, -3.848], [-5.038, 2.905, -3.847], [-1.267, 0.724, -3.85], [-2.519, 2.905, -3.852], [-2.517, -1.462, -3.854], [-5.036, -1.454, -2.313], [-1.259, 5.088, -2.313], [-3.777, 0.727, -2.313], [-5.036, 2.907, -2.313], [-1.259, 0.727, -2.313], [-2.518, 2.907, -2.313], [-2.518, -1.454, -2.313], [-3.777, -0.727, -1.799], [-5.036, 1.454, -1.799], [-2.518, 1.454, -1.799], [-3.777, 3.634, -1.799], [-5.036, -2.907, -1.799], [-1.259, 3.634, -1.799], [-1.259, -0.727, -1.799], [-3.777, -0.727, -0.257], [-5.036, 1.454, -0.257], [-2.518, 1.454, -0.257], [-3.777, 3.634, -0.257], [-5.036, -2.907, -0.257], [-1.259, 3.634, -0.257], [-1.259, -0.727, -0.257], [-2.518, 0.0, 0.257], [-3.777, 2.18, 0.257], [-1.259, 2.18, 0.257], [-2.518, 4.361, 0.257], [-3.777, -2.18, 0.257], [-5.036, 0.0, 0.257], [-1.259, 6.541, 0.257], [-2.518, 0.0, 1.799], [-3.777, 2.18, 1.799], [-1.259, 2.18, 1.799], [-2.518, 4.361, 1.799], [-3.777, -2.18, 1.799], [-5.036, 0.0, 1.799], [-1.259, 6.541, 1.799], [-1.259, 0.727, 2.313], [-2.518, 2.907, 2.313], [-5.036, -1.454, 2.313], [-1.259, 5.088, 2.313], [-2.518, -1.454, 2.313], [-3.777, 0.727, 2.313], [-5.036, 2.907, 2.313], [-1.259, 0.724, 3.854], [-2.516, 2.908, 3.851], [-5.036, -1.456, 3.848], [-1.254, 5.089, 3.844], [-2.52, -1.461, 3.852], [-3.779, 0.726, 3.85], [-5.039, 2.904, 3.847], [-1.255, 3.639, 4.354], [-1.254, -0.733, 4.361], [-5.034, -2.91, 4.367], [-2.521, 1.455, 4.365], [-3.781, 3.628, 4.364], [-5.036, 1.453, 4.362], [-3.78, -0.731, 4.363], [-1.257, 3.632, 5.891], [-1.256, -0.732, 5.912], [-5.032, -2.904, 5.912], [-3.778, -0.723, 5.909], [-5.034, 1.458, 5.907], [-2.511, 1.455, 5.91], [-3.776, 3.634, 5.909], [-2.515, 0.0, 6.41], [-5.047, 0.001, 6.407], [-2.51, 4.344, 6.41], [-3.775, 2.181, 6.413], [-3.771, -2.182, 6.42], [-1.252, 2.188, 6.409], [-5.028, -4.356, 6.424], [-2.513, 0.003, 7.967], [-5.038, 0.007, 7.978], [-2.521, 4.357, 7.978], [-1.254, 2.177, 7.976], [-3.772, 2.174, 7.994], [-0.002, 0.001, 8.005], [-3.773, -2.174, 8.002], [-1.277, 0.741, 8.435], [-3.778, 0.7, 8.431], [-2.492, -1.442, 8.433], [-5.022, -1.445, 8.478], [-1.277, 5.097, 8.483], [-2.517, 2.887, 8.479], [-5.031, 2.907, 8.529], [-1.255, 3.63, 10.268], [-3.399, -1.805, 10.366], [-0.51, 0.137, 10.37], [-3.643, 1.666, 10.367], [-2.516, -0.003, 10.999], [-3.156, 3.478, 11.026], [-5.21, -2.301, 11.027], [-5.477, 0.988, 11.029], [-1.256, 3.629, 12.367], [-0.631, 0.32, 12.416], [-3.178, -1.8, 12.414], [-3.74, 1.468, 12.414], [-3.149, 3.293, 13.072], [-5.054, -2.2, 13.073], [-5.639, 1.077, 13.074], [-2.517, -0.003, 13.076], [-1.892, 1.817, 13.776], [-4.405, -0.377, 13.777], [-2.508, 5.084, 13.776], [-5.033, 2.901, 13.778], [-5.661, 1.083, 15.147], [-3.146, 3.267, 15.146], [-5.037, -2.189, 15.147], [-2.516, -0.006, 15.148], [-4.406, -0.37, 15.844], [-1.889, 1.812, 15.843], [-5.034, 2.902, 15.842], [-2.516, 5.081, 15.843], [-0.628, 0.356, 16.539], [-3.143, -1.823, 16.542], [-1.257, 3.623, 16.542], [-3.778, 1.447, 16.542], [-4.405, -0.372, 17.911], [-1.895, 1.806, 17.913], [-5.032, 2.907, 17.912], [-2.51, 5.073, 17.912]]}, "structure_relaxed_in_r2scan": {"lattice_angstrom": [[-1.259, 6.541, 0.0], [-5.035, -4.361, 0.0], [-1.883, 1.07, 31.733]], "species": ["Sc", "Sc", "Sc", "Sc", "H", "H", "H", "H", "H", "H", "H", "H", "Sc", "Sc", "Sc", "Sc", "C", "C", "C", "C", "C", "C", "C", "C", "C", "C", "C", "C", "C", "C", "C", "C", "C", "C", "C", "C", "C", "C", "C", "C", "C", "C", "C", "C", "C", "C", "C", "C", "C", "C", "C", "C", "C", "C", "C", "C", "C", "C", "C", "C", "C", "C", "C", "C", "C", "C", "C", "C", "C", "C", "C", "C", "C", "C", "C", "C", "C", "C", "C", "C", "C", "C", "C", "C", "C", "C", "C", "C", "C", "C", "C", "C", "C", "C", "C", "C", "C", "C", "C", "C", "C", "C", "C", "C", "C", "C", "C", "C", "C", "C", "C", "C", "C", "C", "C", "C", "C", "C", "C", "C", "C", "C", "C", "C", "C", "C", "C", "C", "C", "C", "C", "C", "C", "C", "C", "C", "C", "C", "C", "C", "C", "C", "Sc", "Sc", "Sc", "Sc", "H", "H", "H", "H", "H", "H", "H", "H", "Sc", "Sc", "Sc", "Sc", "H", "H", "H", "H", "H", "H", "H", "H", "Sc", "Sc", "Sc", "Sc", "H", "H", "H", "H", "H", "H", "H", "H"], "cartesian_positions_angstrom": [[-5.036, 1.473, -13.076], [-4.395, -1.846, -13.085], [-2.481, 3.688, -13.084], [-1.937, 0.396, -13.084], [-4.355, 3.26, -12.411], [-1.891, 5.525, -12.412], [-3.826, -0.011, -12.416], [-1.257, 2.198, -12.361], [-4.405, -2.044, -11.059], [-2.106, 0.494, -11.063], [-2.312, 3.767, -11.06], [-5.043, 1.465, -10.997], [-4.136, 3.281, -10.361], [-3.924, -0.217, -10.366], [-2.028, 5.706, -10.36], [-1.261, 2.196, -10.233], [-2.526, -1.443, -8.533], [-5.043, -1.426, -8.474], [-2.542, 2.908, -8.478], [-1.252, 0.728, -8.474], [-1.24, 5.075, -8.436], [-3.774, 0.776, -8.438], [-5.081, 2.904, -8.444], [-3.798, 3.64, -8.005], [-3.784, -0.704, -8.007], [-1.263, -0.722, -8.003], [-1.272, 3.646, -7.992], [-2.525, 1.461, -7.986], [-5.042, -2.894, -7.992], [-5.044, 1.465, -7.984], [-3.789, 3.64, -6.424], [-3.781, -0.723, -6.424], [-1.267, -0.728, -6.421], [-1.274, 3.634, -6.412], [-2.518, 1.452, -6.411], [-5.05, -2.896, -6.414], [-5.049, 1.456, -6.412], [-2.525, -0.0, -5.919], [-0.011, 0.007, -5.916], [-3.789, -2.176, -5.921], [-2.532, 4.364, -5.92], [-3.787, 2.182, -5.924], [-5.045, 0.003, -5.921], [-1.27, 2.187, -5.909], [-3.78, 2.182, -4.371], [-0.012, 0.002, -4.363], [-5.039, 0.001, -4.366], [-2.524, -0.004, -4.368], [-3.784, -2.181, -4.367], [-2.525, 4.361, -4.368], [-1.265, 2.185, -4.363], [-5.041, -1.451, -3.857], [-1.266, 5.088, -3.861], [-3.78, 0.729, -3.859], [-5.041, 2.906, -3.86], [-1.271, 0.731, -3.858], [-2.526, 2.911, -3.856], [-2.525, -1.456, -3.858], [-5.036, -1.454, -2.313], [-1.259, 5.088, -2.313], [-3.777, 0.727, -2.313], [-5.036, 2.907, -2.313], [-1.259, 0.727, -2.313], [-2.518, 2.907, -2.313], [-2.518, -1.454, -2.313], [-3.777, -0.727, -1.799], [-5.036, 1.454, -1.799], [-2.518, 1.454, -1.799], [-3.777, 3.634, -1.799], [-5.036, -2.907, -1.799], [-1.259, 3.634, -1.799], [-1.259, -0.727, -1.799], [-3.777, -0.727, -0.257], [-5.036, 1.454, -0.257], [-2.518, 1.454, -0.257], [-3.777, 3.634, -0.257], [-5.036, -2.907, -0.257], [-1.259, 3.634, -0.257], [-1.259, -0.727, -0.257], [-2.518, 0.0, 0.257], [-3.777, 2.18, 0.257], [-1.259, 2.18, 0.257], [-2.518, 4.361, 0.257], [-3.777, -2.18, 0.257], [-5.036, 0.0, 0.257], [-1.259, 6.541, 0.257], [-2.518, 0.0, 1.799], [-3.777, 2.18, 1.799], [-1.259, 2.18, 1.799], [-2.518, 4.361, 1.799], [-3.777, -2.18, 1.799], [-5.036, 0.0, 1.799], [-1.259, 6.541, 1.799], [-1.259, 0.727, 2.313], [-2.518, 2.907, 2.313], [-5.036, -1.454, 2.313], [-1.259, 5.088, 2.313], [-2.518, -1.454, 2.313], [-3.777, 0.727, 2.313], [-5.036, 2.907, 2.313], [-1.262, 0.73, 3.857], [-2.522, 2.905, 3.857], [-5.034, -1.458, 3.857], [-1.257, 5.092, 3.858], [-2.515, -1.451, 3.858], [-3.769, 0.723, 3.86], [-5.036, 2.906, 3.86], [-1.261, 3.634, 4.353], [-1.257, -0.722, 4.366], [-5.038, -2.909, 4.37], [-2.518, 1.456, 4.374], [-3.778, 3.636, 4.369], [-5.029, 1.451, 4.369], [-3.776, -0.731, 4.37], [-1.255, 3.632, 5.899], [-1.256, -0.73, 5.918], [-5.03, -2.908, 5.925], [-3.78, -0.729, 5.922], [-5.035, 1.456, 5.924], [-2.513, 1.453, 5.926], [-3.77, 3.633, 5.924], [-2.517, -0.003, 6.408], [-5.046, 0.001, 6.414], [-2.507, 4.354, 6.415], [-3.776, 2.18, 6.425], [-3.771, -2.185, 6.428], [-1.251, 2.19, 6.413], [-5.036, -4.359, 6.428], [-2.512, -0.007, 7.982], [-5.026, -0.006, 7.989], [-2.512, 4.354, 7.993], [-1.25, 2.171, 7.994], [-3.774, 2.163, 8.008], [0.005, 0.001, 8.009], [-3.757, -2.19, 8.008], [-1.28, 0.743, 8.438], [-3.778, 0.684, 8.441], [-2.477, -1.446, 8.445], [-5.011, -1.454, 8.479], [-1.263, 5.089, 8.475], [-2.513, 2.885, 8.476], [-5.027, 2.898, 8.543], [-1.255, 3.621, 10.235], [-3.416, -1.826, 10.364], [-0.487, 0.112, 10.362], [-3.624, 1.673, 10.368], [-2.507, -0.01, 10.998], [-3.145, 3.501, 11.06], [-5.239, -2.311, 11.061], [-5.444, 0.962, 11.063], [-1.258, 3.619, 12.361], [-0.624, 0.292, 12.414], [-3.195, -1.805, 12.412], [-3.724, 1.466, 12.417], [-3.156, 3.302, 13.085], [-5.069, -2.232, 13.085], [-5.613, 1.06, 13.085], [-2.515, -0.017, 13.076], [-1.905, 1.815, 13.805], [-4.397, -0.395, 13.804], [-2.494, 5.09, 13.804], [-5.032, 2.897, 13.822], [-5.656, 1.073, 15.164], [-3.146, 3.26, 15.161], [-5.041, -2.2, 15.157], [-2.514, -0.017, 15.156], [-4.401, -0.378, 15.864], [-1.89, 1.807, 15.868], [-5.033, 2.904, 15.869], [-2.508, 5.08, 15.865], [-0.625, 0.362, 16.576], [-3.134, -1.815, 16.576], [-1.252, 3.628, 16.572], [-3.778, 1.453, 16.569], [-4.402, -0.371, 17.91], [-1.904, 1.796, 17.928], [-5.037, 2.921, 17.929], [-2.493, 5.072, 17.928]]}}, {"contact_face": "(111)", "contact_strains_percent": [-1.1, -1.1], "area_angstrom2": 38.4, "formula": "C126H32Sc20", "electron_barrier_eV": 4.29, "hole_barrier_eV": 1.01, "interface_energy_J_per_m2": 2.5, "k_mesh": [6, 6, 1], "largest_force_eV_per_angstrom": 0.183, "relaxation_settled": true, "thickest_mixed_layer_angstrom": 0.0, "contact_atoms": 52, "contact_atoms_over_3.6_angstrom_from_the_semiconductors": 36, "structure_from_the_learned_potential": {"lattice_angstrom": [[-1.259, 6.541, 0.0], [-5.035, -4.361, 0.0], [-0.635, -2.551, 31.737]], "species": ["Sc", "Sc", "Sc", "Sc", "H", "H", "H", "H", "H", "H", "H", "H", "Sc", "Sc", "Sc", "Sc", "C", "C", "C", "C", "C", "C", "C", "C", "C", "C", "C", "C", "C", "C", "C", "C", "C", "C", "C", "C", "C", "C", "C", "C", "C", "C", "C", "C", "C", "C", "C", "C", "C", "C", "C", "C", "C", "C", "C", "C", "C", "C", "C", "C", "C", "C", "C", "C", "C", "C", "C", "C", "C", "C", "C", "C", "C", "C", "C", "C", "C", "C", "C", "C", "C", "C", "C", "C", "C", "C", "C", "C", "C", "C", "C", "C", "C", "C", "C", "C", "C", "C", "C", "C", "C", "C", "C", "C", "C", "C", "C", "C", "C", "C", "C", "C", "C", "C", "C", "C", "C", "C", "C", "C", "C", "C", "C", "C", "C", "C", "C", "C", "C", "C", "C", "C", "C", "C", "C", "C", "C", "C", "C", "C", "C", "C", "Sc", "Sc", "Sc", "Sc", "H", "H", "H", "H", "H", "H", "H", "H", "Sc", "Sc", "Sc", "Sc", "H", "H", "H", "H", "H", "H", "H", "H", "Sc", "Sc", "Sc", "Sc", "H", "H", "H", "H", "H", "H", "H", "H"], "cartesian_positions_angstrom": [[-1.244, 5.08, -13.134], [-3.747, 2.917, -13.092], [-0.606, 1.789, -13.091], [-3.154, -0.367, -13.091], [-4.391, 1.11, -12.431], [-1.268, -0.024, -12.43], [-1.85, 3.246, -12.431], [-3.76, -2.19, -12.388], [-1.247, 5.072, -11.171], [-3.66, 2.956, -11.027], [-3.235, -0.314, -11.027], [-0.612, 1.686, -11.028], [-4.537, 1.262, -10.356], [-1.332, -0.223, -10.355], [-1.644, 3.286, -10.354], [-3.761, -2.187, -10.321], [-1.254, 5.078, -8.518], [-2.496, -1.452, -8.502], [-5.042, -1.455, -8.503], [-5.025, 2.884, -8.503], [-2.528, 2.886, -8.436], [-1.262, 0.746, -8.435], [-3.75, 0.713, -8.435], [-1.251, -0.728, -7.995], [-5.027, 1.444, -7.997], [-1.253, 3.623, -7.996], [-5.031, -2.918, -7.998], [-3.768, -0.73, -8.0], [-3.765, 3.624, -7.996], [-2.515, 1.449, -7.957], [-1.258, -0.72, -6.418], [-5.039, 1.459, -6.419], [-1.258, 3.642, -6.416], [-5.029, -2.897, -6.418], [-3.782, -0.739, -6.42], [-3.784, 3.643, -6.416], [-2.52, 1.456, -6.401], [-2.526, -0.001, -5.911], [-5.032, 0.004, -5.915], [-3.779, 2.188, -5.91], [-1.258, 2.183, -5.913], [-6.293, 2.189, -5.914], [-2.52, 4.366, -5.918], [-3.78, -2.18, -5.912], [-2.529, -0.001, -4.368], [-1.258, 2.185, -4.369], [-3.781, 2.188, -4.366], [-3.782, -2.168, -4.372], [-5.04, 0.011, -4.367], [-0.001, 0.012, -4.363], [-2.522, 4.363, -4.371], [-5.04, -1.445, -3.855], [-1.268, 5.095, -3.856], [-3.781, 0.734, -3.855], [-5.034, 2.922, -3.854], [-1.27, 0.73, -3.858], [-2.518, 2.911, -3.855], [-2.523, -1.45, -3.854], [-5.036, -1.454, -2.313], [-1.259, 5.088, -2.313], [-3.777, 0.727, -2.313], [-5.036, 2.907, -2.313], [-1.259, 0.727, -2.313], [-2.518, 2.907, -2.313], [-2.518, -1.454, -2.313], [-3.777, -0.727, -1.799], [-5.036, 1.454, -1.799], [-2.518, 1.454, -1.799], [-3.777, 3.634, -1.799], [-5.036, -2.907, -1.799], [-1.259, 3.634, -1.799], [-1.259, -0.727, -1.799], [-3.777, -0.727, -0.257], [-5.036, 1.454, -0.257], [-2.518, 1.454, -0.257], [-3.777, 3.634, -0.257], [-5.036, -2.907, -0.257], [-1.259, 3.634, -0.257], [-1.259, -0.727, -0.257], [-2.518, 0.0, 0.257], [-3.777, 2.18, 0.257], [-1.259, 2.18, 0.257], [-2.518, 4.361, 0.257], [-3.777, -2.18, 0.257], [-5.036, 0.0, 0.257], [-1.259, 6.541, 0.257], [-2.518, 0.0, 1.799], [-3.777, 2.18, 1.799], [-1.259, 2.18, 1.799], [-2.518, 4.361, 1.799], [-3.777, -2.18, 1.799], [-5.036, 0.0, 1.799], [-1.259, 6.541, 1.799], [-1.259, 0.727, 2.313], [-2.518, 2.907, 2.313], [-5.036, -1.454, 2.313], [-1.259, 5.088, 2.313], [-2.518, -1.454, 2.313], [-3.777, 0.727, 2.313], [-5.036, 2.907, 2.313], [-1.258, 0.721, 3.852], [-2.517, 2.908, 3.858], [-5.033, -1.453, 3.858], [-1.266, 5.092, 3.852], [-2.516, -1.455, 3.852], [-3.775, 0.732, 3.857], [-5.034, 2.902, 3.859], [-2.51, 1.452, 4.37], [-5.037, -2.908, 4.363], [-3.771, -0.725, 4.365], [-1.263, -0.728, 4.367], [-1.257, 3.64, 4.36], [-5.042, 1.448, 4.366], [-3.778, 3.637, 4.366], [-2.514, 1.447, 5.912], [-3.776, -0.726, 5.915], [-1.256, -0.728, 5.907], [-5.032, -2.906, 5.912], [-3.776, 3.637, 5.907], [-1.263, 3.633, 5.908], [-5.041, 1.449, 5.907], [-3.778, 2.179, 6.39], [-0.006, -0.001, 6.414], [-3.776, -2.177, 6.415], [-1.256, 2.18, 6.417], [-2.518, 4.37, 6.412], [-2.508, -0.008, 6.413], [-5.04, -0.005, 6.414], [-3.777, 2.182, 7.944], [-6.298, 2.184, 7.992], [-1.264, 2.18, 7.995], [-3.776, -2.187, 7.992], [-2.515, 4.351, 7.991], [-2.531, 0.003, 7.99], [-5.032, 0.001, 7.992], [-3.764, 0.747, 8.432], [-5.032, 2.879, 8.428], [-2.542, 2.909, 8.433], [-1.269, 0.738, 8.497], [-1.246, 5.081, 8.494], [-2.527, -1.462, 8.494], [-5.037, -1.456, 8.513], [-1.251, -0.732, 10.328], [-1.744, 2.359, 10.356], [-4.625, 0.323, 10.356], [-3.684, -2.702, 10.355], [-2.612, 0.656, 11.027], [-5.657, 1.922, 11.026], [-3.04, 3.933, 11.027], [-5.03, -1.466, 11.166], [-1.249, -0.736, 12.39], [-1.881, 2.506, 12.428], [-4.42, 0.369, 12.429], [-3.742, -2.904, 12.429], [-2.522, 0.7, 13.089], [-5.664, 1.827, 13.09], [-3.118, 3.986, 13.09], [-5.026, -1.463, 13.13], [-3.768, 2.169, 13.786], [-1.249, 4.358, 13.8], [-3.133, -1.108, 13.802], [-0.63, 1.077, 13.8], [-5.023, -1.465, 15.185], [-2.51, 0.712, 15.166], [-5.654, 1.808, 15.167], [-3.136, 3.986, 15.166], [-0.621, 1.075, 15.868], [-3.136, -1.102, 15.872], [-1.249, 4.352, 15.867], [-3.769, 2.169, 15.863], [-4.395, 0.352, 16.57], [-1.881, 2.529, 16.55], [-3.768, -2.921, 16.571], [-1.25, -0.744, 16.57], [-0.62, 1.067, 17.936], [-3.136, -1.105, 17.95], [-1.239, 4.348, 17.936], [-3.773, 2.172, 17.935]]}, "structure_relaxed_in_r2scan": {"lattice_angstrom": [[-1.259, 6.541, 0.0], [-5.035, -4.361, 0.0], [-0.626, -2.562, 31.771]], "species": ["Sc", "Sc", "Sc", "Sc", "H", "H", "H", "H", "H", "H", "H", "H", "Sc", "Sc", "Sc", "Sc", "C", "C", "C", "C", "C", "C", "C", "C", "C", "C", "C", "C", "C", "C", "C", "C", "C", "C", "C", "C", "C", "C", "C", "C", "C", "C", "C", "C", "C", "C", "C", "C", "C", "C", "C", "C", "C", "C", "C", "C", "C", "C", "C", "C", "C", "C", "C", "C", "C", "C", "C", "C", "C", "C", "C", "C", "C", "C", "C", "C", "C", "C", "C", "C", "C", "C", "C", "C", "C", "C", "C", "C", "C", "C", "C", "C", "C", "C", "C", "C", "C", "C", "C", "C", "C", "C", "C", "C", "C", "C", "C", "C", "C", "C", "C", "C", "C", "C", "C", "C", "C", "C", "C", "C", "C", "C", "C", "C", "C", "C", "C", "C", "C", "C", "C", "C", "C", "C", "C", "C", "C", "C", "C", "C", "C", "C", "Sc", "Sc", "Sc", "Sc", "H", "H", "H", "H", "H", "H", "H", "H", "Sc", "Sc", "Sc", "Sc", "H", "H", "H", "H", "H", "H", "H", "H", "Sc", "Sc", "Sc", "Sc", "H", "H", "H", "H", "H", "H", "H", "H"], "cartesian_positions_angstrom": [[-1.253, 5.093, -13.154], [-3.75, 2.947, -13.091], [-0.613, 1.785, -13.087], [-3.188, -0.353, -13.088], [-4.414, 1.137, -12.427], [-1.282, -0.025, -12.424], [-1.85, 3.269, -12.432], [-3.777, -2.177, -12.344], [-1.252, 5.094, -11.204], [-3.61, 2.973, -11.04], [-3.26, -0.227, -11.035], [-0.675, 1.677, -11.045], [-4.556, 1.316, -10.336], [-1.353, -0.23, -10.341], [-1.629, 3.314, -10.346], [-3.779, -2.168, -10.26], [-1.262, 5.092, -8.508], [-2.501, -1.442, -8.491], [-5.053, -1.438, -8.492], [-5.041, 2.894, -8.488], [-2.551, 2.892, -8.446], [-1.258, 0.762, -8.435], [-3.751, 0.713, -8.428], [-1.256, -0.713, -7.99], [-5.036, 1.449, -7.995], [-1.274, 3.636, -7.996], [-5.041, -2.904, -7.998], [-3.777, -0.721, -7.999], [-3.777, 3.635, -8.002], [-2.519, 1.456, -7.969], [-1.262, -0.723, -6.419], [-5.038, 1.452, -6.421], [-1.266, 3.637, -6.428], [-5.032, -2.897, -6.42], [-3.78, -0.731, -6.417], [-3.789, 3.637, -6.42], [-2.521, 1.456, -6.402], [-2.522, 0.002, -5.912], [-5.042, -0.001, -5.92], [-3.783, 2.182, -5.913], [-1.261, 2.185, -5.914], [-6.296, 2.186, -5.923], [-2.524, 4.362, -5.921], [-3.78, -2.177, -5.908], [-2.521, -0.002, -4.364], [-1.26, 2.186, -4.365], [-3.78, 2.183, -4.364], [-3.78, -2.179, -4.36], [-5.041, 0.004, -4.37], [-0.006, 0.0, -4.37], [-2.522, 4.364, -4.368], [-5.039, -1.447, -3.855], [-1.264, 5.089, -3.857], [-3.781, 0.728, -3.858], [-5.041, 2.906, -3.856], [-1.264, 0.73, -3.859], [-2.52, 2.911, -3.856], [-2.52, -1.453, -3.854], [-5.036, -1.454, -2.313], [-1.259, 5.088, -2.313], [-3.777, 0.727, -2.313], [-5.036, 2.907, -2.313], [-1.259, 0.727, -2.313], [-2.518, 2.907, -2.313], [-2.518, -1.454, -2.313], [-3.777, -0.727, -1.799], [-5.036, 1.454, -1.799], [-2.518, 1.454, -1.799], [-3.777, 3.634, -1.799], [-5.036, -2.907, -1.799], [-1.259, 3.634, -1.799], [-1.259, -0.727, -1.799], [-3.777, -0.727, -0.257], [-5.036, 1.454, -0.257], [-2.518, 1.454, -0.257], [-3.777, 3.634, -0.257], [-5.036, -2.907, -0.257], [-1.259, 3.634, -0.257], [-1.259, -0.727, -0.257], [-2.518, 0.0, 0.257], [-3.777, 2.18, 0.257], [-1.259, 2.18, 0.257], [-2.518, 4.361, 0.257], [-3.777, -2.18, 0.257], [-5.036, 0.0, 0.257], [-1.259, 6.541, 0.257], [-2.518, 0.0, 1.799], [-3.777, 2.18, 1.799], [-1.259, 2.18, 1.799], [-2.518, 4.361, 1.799], [-3.777, -2.18, 1.799], [-5.036, 0.0, 1.799], [-1.259, 6.541, 1.799], [-1.259, 0.727, 2.313], [-2.518, 2.907, 2.313], [-5.036, -1.454, 2.313], [-1.259, 5.088, 2.313], [-2.518, -1.454, 2.313], [-3.777, 0.727, 2.313], [-5.036, 2.907, 2.313], [-1.262, 0.725, 3.856], [-2.517, 2.911, 3.857], [-5.037, -1.454, 3.857], [-1.259, 5.086, 3.855], [-2.52, -1.451, 3.854], [-3.776, 0.729, 3.858], [-5.036, 2.909, 3.858], [-2.516, 1.457, 4.372], [-5.039, -2.908, 4.37], [-3.779, -0.726, 4.37], [-1.259, -0.73, 4.365], [-1.258, 3.634, 4.373], [-5.038, 1.454, 4.368], [-3.777, 3.639, 4.368], [-2.518, 1.451, 5.923], [-3.773, -0.728, 5.923], [-1.26, -0.726, 5.91], [-5.04, -2.909, 5.924], [-3.772, 3.636, 5.919], [-1.256, 3.638, 5.924], [-5.039, 1.454, 5.918], [-3.779, 2.182, 6.414], [-0.011, -0.005, 6.422], [-3.778, -2.183, 6.424], [-1.261, 2.184, 6.427], [-2.515, 4.373, 6.422], [-2.509, -0.006, 6.428], [-5.032, 0.001, 6.431], [-3.771, 2.175, 7.98], [-6.281, 2.176, 8.001], [-1.258, 2.186, 8.001], [-3.775, -2.195, 7.996], [-2.511, 4.354, 8.004], [-2.511, -0.001, 8.009], [-5.016, -0.003, 8.0], [-3.738, 0.739, 8.453], [-5.031, 2.871, 8.44], [-2.542, 2.922, 8.437], [-1.245, 0.74, 8.492], [-1.236, 5.071, 8.496], [-2.529, -1.466, 8.495], [-5.029, -1.459, 8.511], [-1.244, -0.742, 10.264], [-1.729, 2.314, 10.342], [-4.656, 0.31, 10.352], [-3.668, -2.684, 10.347], [-2.674, 0.655, 11.044], [-5.606, 1.951, 11.048], [-3.021, 3.859, 11.041], [-5.028, -1.47, 11.209], [-1.247, -0.735, 12.348], [-1.869, 2.491, 12.432], [-4.432, 0.358, 12.437], [-3.741, -2.889, 12.429], [-2.532, 0.682, 13.096], [-5.669, 1.843, 13.09], [-3.093, 3.982, 13.093], [-5.03, -1.466, 13.159], [-3.767, 2.163, 13.8], [-1.242, 4.361, 13.833], [-3.129, -1.124, 13.838], [-0.642, 1.069, 13.835], [-5.021, -1.461, 15.212], [-2.517, 0.715, 15.18], [-5.654, 1.819, 15.168], [-3.133, 3.993, 15.172], [-0.627, 1.064, 15.888], [-3.132, -1.107, 15.9], [-1.246, 4.363, 15.887], [-3.776, 2.173, 15.875], [-4.392, 0.351, 16.595], [-1.887, 2.527, 16.563], [-3.776, -2.927, 16.603], [-1.254, -0.753, 16.607], [-0.63, 1.066, 17.942], [-3.142, -1.097, 17.975], [-1.231, 4.357, 17.94], [-3.78, 2.19, 17.937]]}}], "notes_on_the_results": {"notes": ["the chemical potentials given are in the middle of the range that the two crystals allow; the search could add or remove atoms at those, as if from a reservoir, and the interface energy includes what that gained; had the two crystals been their only source, with pure elements left over, the same cells would give about 3.5 J/m², or less if those elements reacted in turn"]}, "run_times": ["structure search with the learned potential PET-MAD, 2 runs (178 atoms): 1,081 to 1,470 s each on 16 vCPUs (AMD EPYC).", "r²SCAN relaxation in our DFT code, 2 runs (178 atoms): 115 to 139 s each on 16 vCPUs (AMD EPYC).", "r²SCAN single point in our DFT code (178 atoms): 298 s on 16 vCPUs (AMD EPYC).", "r²SCAN single point in our DFT code (178 atoms): 103 s on 16 vCPUs (Intel Xeon)."]}